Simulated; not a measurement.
{"property": "core-level binding energies and their shifts (XPS)", "surface": "hydroxylated monoclinic HfO₂(-111), with 2.3 terminal OH and 2.3 bridging OH per nm²", "species": "Sn(NMe2)4 (tetrakis(dimethylamido)tin), after a reaction on the surface. It has become C8H25N4Sn (with H from the slab, bonded to the surface's Hf and O). Within the slab 1 O–H bond opened.", "structure_from": "r²SCAN+rVV10 in our DFT code relaxed it, after a search with a learned potential. That search was for the whole adsorbate and met this product on the way, so other products may lie lower, and the barrier to it wasn't calculated. In that functional it lies at -2.81 eV from the clean slab and the free adsorbate.", "series": ["Core levels of the products of the adsorption of the compounds M(NMe2)4 on hydroxylated monoclinic HfO₂(-111), with 2.3 terminal OH and 2.3 bridging OH per nm², changing the central atom M", "Core levels of the products of the adsorption of Sn(NMe2)4 on hydroxylated crystalline oxides, changing the oxide", "Core levels of the products of the adsorption of Sn(NMe2)4 on hydroxylated HfO₂, changing its form and face", "Core levels of the products of the adsorption of Sn(NMe2)4 on the metals, nitrides and oxides that meet in selective deposition, changing the surface", "Core levels of the products of the adsorption of Sn(NMe2)4 on monoclinic HfO₂(-111), changing how the surface is ended"], "slab": "The slab was cut from the bulk crystal, with 3 trilayers, of which the lowest is held. Water was split on it, at places that were sought with the learned potential PET-MAD and ranked in r²SCAN+rVV10. Its back has the same ending, which is held too. Here its cell has 36 H, 78 O, 36 Hf, Sn, 8 C and 4 N in all, on 1.31 nm², which makes 0.76 of the added species per nm². A terminal OH can lean over to bridge two Hf at almost no change of energy, so an adsorbate can move it. On the like face of ZrO₂ every OH is bridging.", "definition": "A binding energy is the energy that takes one electron out of that atom's core shell, with the other electrons relaxed and the nuclei held, as in the main line of an X-ray photoelectron spectrum (XPS). It counts from the clean face's vacuum level, with the substrate's own lines held where they are on the clean face, as spectra are aligned in practice. A measured spectrum counts from the sample's Fermi level, and so lies several eV lower, so it's the distances between the lines here, the substrate's included, that compare with one. A shift is this line less the other, so that a positive one is a higher binding energy. Its initial-state part is the change in the depth of the shell's Kohn–Sham level without a hole, and its final-state part is the rest, which is negative where the hole is better screened. Satellites, multiplets and vibrations are left out.", "method": "Plane-wave PAW DFT in VASP 6.6.1, in r²SCAN, HSE06 and PBEsol, all on that one structure, with a cutoff of 450 eV, real-space projectors, Gaussian smearing of 0.05 eV, the Γ point, and the Coulomb kernel cut off across the vacuum. The PAW files are H, O, Hf_sv_GW, Sn_d, C and N_GW. Each energy is the difference of two self-consistent total energies, with and without the hole (ΔSCF). The hole is spherical and has no spin, and the rest of the core is frozen. The runs have no spin. The electron leaves the slab. Our own classical correction turns the thin slab, with a hole in every cell, into a thick solid with one hole. It treats the hole as a charge in a layered dielectric (after Komsa and Pasquarello, Phys. Rev. Lett. 110, 095505, 2013), whose permittivity is the slab's own answer to a field in r²SCAN. With a hole the bands' fillings are held, with few or no empty bands, so VASP's warnings of too few bands and of their order are expected. The energy is minimised until a step gains under 3 meV, or for at most 16 steps (twice, if those still gain over 30), in PBEsol from the ground state's orbitals, and then in each other functional from the last one's. That aims at the state which grows out of the ground state, though where the hole pulls an empty level down, electrons can drift into it. Charges are Bader's, from critic2, and count the hole's own. They're only a rough guide to a shift, since a hole makes its atom's basin swell, and the border between two atoms of one element moves easily. So a species' gain of Bader electrons overstates what the hole draws from the slab, most of all where its atom is bonded to the surface. A bond here is a distance within about 0.4 Å of the sum of two covalent radii.", "scale": "The calculation gives only differences, so each functional is made to match one measured line of each element, which no shift depends on: Sn 3d5/2 at 484.9 eV from the Fermi level in white tin (as given by the X-Ray Data Booklet), with HSE06 made to match r²SCAN on SnMe4 gas instead; N 1s at 405.52 eV in NH3 gas (as given by Jana and Herbert, 2023); C 1s at 290.84 eV in CH4 gas (as given by Wang and Chong, 2025); Hf 4f7/2 at 14.2 eV from the Fermi level in hafnium (as given by the X-Ray Data Booklet), with HSE06 made to match r²SCAN on HfCl4 gas instead; O 1s at 539.9 eV in H2O gas (as given by Ozaki et al., 2016). ", "known_errors": "Our lab check was on OH, water and small molecules on oxides, half of them on TiO₂. r²SCAN missed 14 measured shifts between two lines of one element in one sample by 0.30 eV on average, or 11% of their mean size (HSE06 by 0.31 eV and PBEsol by 0.29 eV), and by 1.1 at most, and had the right sign in 14 of the 14 of 0.2 eV or more. It missed 4 distances between lines of unlike elements by 0.34 eV on average, or 0.16% (HSE06 by 0.26 eV and PBEsol by 0.53 eV), and by 0.5 at most. That met our own marks. It had no case like this one, with such a species on this sort of substrate, so these values' errors may be larger. A transition metal's own line in a compound is less sure: r²SCAN missed 6 measured shifts of Ti, Cr, Fe and Co between gases by 0.45 eV on average, or 18% (HSE06 by 0.30 eV). The scale of Sn and Hf is set in a metallic crystal, and carries over to other materials less well. On such scales r²SCAN's binding energies of gases were off from measurements by -0.1 to +0.1 eV for Sn, -1.2 to -0.3 eV for Ti, -1.1 to -0.3 eV for Cr, +0.3 to +0.4 eV for Fe and +0.2 to +0.9 eV for Co (at most 0.3%), and no other element was tested. A distance between such a line and another element's has that error too, and shifts between like compounds should be surer. On the molecules by which we chose the PAW files, r²SCAN's shifts differed on average from those of all-electron PySCF, whose whole core relaxes, by 0.03 eV for Sn (1%; 5 molecules; 0.17 eV in the final-state part alone), 0.04 eV for N (1%; 8 molecules; 0.02 eV in the final-state part alone), 0.05 eV for C (1%; 10 molecules; 0.03 eV in the final-state part alone), 0.04 eV for Hf (2%; 3 molecules; 0.25 eV in the final-state part alone) and 0.03 eV for O (2%; 8 molecules; 0.05 eV in the final-state part alone). In tests on a few insulators and semiconductors, a line moved by 0.03 eV on average and 0.16 at most with the holes twice as far apart, at the same coverage (21 holes, in PBEsol); by 0.03 eV on average and 0.10 at most with a thicker slab (9 holes, in PBEsol); by 0.01 eV on average and 0.08 at most with a finer k-mesh (15 holes, in PBEsol); by 0.03 eV on average and 0.13 at most with a cutoff of 600 eV and exact projectors (9 holes, in r²SCAN). Between our thin slabs of one compound, the distance of the substrate's own lines from each other varies by up to about 0.4 eV (0.7 in SrTiO₃). No shift of a surface species from a free molecule was checked against measurements, and such a one also has the error of the face's vacuum level. The lines are for this coverage, and include the field of the species in the other cells. In three PBEsol tests outside metals, a quarter of the coverage moved a line by 0.14 to 0.37 eV, or 14 to 27% of the species' change to the vacuum level. A line also depends on its structure: bonds 0.02 Å shorter moved one molecule's Hf 4f by 0.22 eV.", "substrate": {"about": "Its own lines are of a hole on one atom near the clean slab's middle, which is only 5 Å under its outermost atoms, moved by their initial-state shifts to the mean of that element's atoms there.", "binding_energy_eV": {"Hf 4f7/2": {"r²SCAN": 21.33, "HSE06": 21.31, "PBEsol": 20.97}, "O 1s": {"r²SCAN": 535.2, "HSE06": 535.2, "PBEsol": 535.35}}, "standard_deviation_of_those_atoms'_levels_in_r²SCAN_eV": {"Hf": 0.05, "O": 0.21}, "electronic_permittivity_in_the_slab's_middle_in_r²SCAN": 4.5, "change_of_the_vacuum_level_from_the_clean_face's_in_r²SCAN_eV": -0.99}, "lines": [{"line": "Sn 3d5/2", "atom": "Sn1", "which_is": "Sn in C8H25N4Sn, bonded to 4 N, and to 2 O of the surface", "atoms_like_it_with_itself": 1, "bond_lengths_ang": {"N": [2.07, 2.17, 2.24, 2.47], "surface O": [2.1, 2.23]}, "height_over_the_clean_face's_outermost_heavy_atom_ang": 1.1, "binding_energy_eV": {"r²SCAN": 491.95, "HSE06": 492.14, "PBEsol": 491.65}, "shifts": [{"from": "free Sn(NMe2)4's Sn bonded to 4 N", "eV": {"r²SCAN": 0.47, "HSE06": 0.55, "PBEsol": 0.32}, "initial-state_part_in_r²SCAN_eV": 1.54, "final-state_part_in_r²SCAN_eV": -1.07}], "in_r²SCAN": {"bader_charge_without_and_with_the_hole_e": [2.23, 2.4], "species'_gain_of_bader_electrons_with_the_hole": 0.26, "correction_for_the_hole's_images_already_included_eV": 2.77}}, {"line": "N 1s", "atom": "N2", "which_is": "N in C8H25N4Sn, bonded to 2 C and Sn, and to Hf of the surface", "atoms_like_it_with_itself": 2, "bond_lengths_ang": {"C": [1.48, 1.48], "Sn": [2.24], "surface Hf": [2.41]}, "height_over_the_clean_face's_outermost_heavy_atom_ang": 0.9, "binding_energy_eV": {"r²SCAN": 403.36, "HSE06": 403.46, "PBEsol": 403.49}, "shifts": [{"from": "free Sn(NMe2)4's N bonded to 2 C and Sn", "eV": {"r²SCAN": -0.02, "HSE06": 0.02, "PBEsol": -0.06}, "initial-state_part_in_r²SCAN_eV": 1.25, "final-state_part_in_r²SCAN_eV": -1.27}], "in_r²SCAN": {"bader_charge_without_and_with_the_hole_e": [-1.24, -1.19], "species'_gain_of_bader_electrons_with_the_hole": 0.23, "range_of_the_like_atoms'_initial-state_shifts_from_this_one_eV": [0.0, 0.27], "correction_for_the_hole's_images_already_included_eV": 2.76}}, {"line": "C 1s", "atom": "C3", "which_is": "C in C8H25N4Sn, bonded to 3 H and N", "atoms_like_it_with_itself": 8, "bond_lengths_ang": {"H": [1.09, 1.1, 1.1], "N": [1.47]}, "height_over_the_clean_face's_outermost_heavy_atom_ang": 1.5, "binding_energy_eV": {"r²SCAN": 290.56, "HSE06": 290.62, "PBEsol": 290.49}, "shifts": [{"from": "free Sn(NMe2)4's C bonded to 3 H and N", "eV": {"r²SCAN": -0.41, "HSE06": -0.36, "PBEsol": -0.45}, "initial-state_part_in_r²SCAN_eV": 0.8, "final-state_part_in_r²SCAN_eV": -1.21}], "in_r²SCAN": {"bader_charge_without_and_with_the_hole_e": [0.29, -0.79], "species'_gain_of_bader_electrons_with_the_hole": 0.15, "range_of_the_like_atoms'_initial-state_shifts_from_this_one_eV": [-0.37, 0.41], "correction_for_the_hole's_images_already_included_eV": 2.79}}, {"line": "N 1s", "atom": "N4", "which_is": "N in C8H25N4Sn, bonded to H, 2 C and Sn", "atoms_like_it_with_itself": 1, "bond_lengths_ang": {"H": [1.04], "C": [1.47, 1.48], "Sn": [2.47]}, "hydrogen_bonds": ["donated to O, 1.76 Å from the H"], "height_over_the_clean_face's_outermost_heavy_atom_ang": 1.5, "binding_energy_eV": {"r²SCAN": 404.77, "HSE06": 404.87, "PBEsol": 404.78}, "shifts": [{"from": "free Sn(NMe2)4's N bonded to 2 C and Sn", "eV": {"r²SCAN": 1.39, "HSE06": 1.43, "PBEsol": 1.23}, "initial-state_part_in_r²SCAN_eV": 2.08, "final-state_part_in_r²SCAN_eV": -0.69}], "in_r²SCAN": {"bader_charge_without_and_with_the_hole_e": [-1.19, -1.2], "species'_gain_of_bader_electrons_with_the_hole": 0.17, "correction_for_the_hole's_images_already_included_eV": 2.82}}, {"line": "N 1s", "atom": "N5", "which_is": "N in C8H25N4Sn, bonded to 2 C and Sn", "atoms_like_it_with_itself": 1, "bond_lengths_ang": {"C": [1.44, 1.44], "Sn": [2.07]}, "height_over_the_clean_face's_outermost_heavy_atom_ang": 3.1, "binding_energy_eV": {"r²SCAN": 403.13, "HSE06": 403.23, "PBEsol": 403.24}, "shifts": [{"from": "free Sn(NMe2)4's N bonded to 2 C and Sn", "eV": {"r²SCAN": -0.25, "HSE06": -0.21, "PBEsol": -0.31}, "initial-state_part_in_r²SCAN_eV": 0.6, "final-state_part_in_r²SCAN_eV": -0.85}], "in_r²SCAN": {"bader_charge_without_and_with_the_hole_e": [-1.31, -1.21], "species'_gain_of_bader_electrons_with_the_hole": 0.17, "correction_for_the_hole's_images_already_included_eV": 3.01}}, {"line": "Hf 4f7/2", "atom": "Hf6", "which_is": "surface Hf bonded to 6 O, and to N of the species", "atoms_like_it_with_itself": 2, "bond_lengths_ang": {"O": [2.07, 2.1, 2.1, 2.12, 2.22, 2.26], "species N": [2.56]}, "height_over_the_clean_face's_outermost_heavy_atom_ang": -1.8, "binding_energy_eV": {"r²SCAN": 21.47, "HSE06": 21.48, "PBEsol": 21.09}, "shifts": [{"from": "the substrate's own line", "eV": {"r²SCAN": 0.15, "HSE06": 0.18, "PBEsol": 0.12}, "initial-state_part_in_r²SCAN_eV": 0.17, "final-state_part_in_r²SCAN_eV": -0.02}], "in_r²SCAN": {"bader_charge_without_and_with_the_hole_e": [2.64, 2.76], "correction_for_the_hole's_images_already_included_eV": 2.49}}, {"line": "O 1s", "atom": "O7", "which_is": "surface O bonded to 3 Hf, and to Sn of the species", "atoms_like_it_with_itself": 1, "bond_lengths_ang": {"Hf": [2.2, 2.22, 2.33], "species Sn": [2.23]}, "height_over_the_clean_face's_outermost_heavy_atom_ang": -1.1, "binding_energy_eV": {"r²SCAN": 535.27, "HSE06": 535.28, "PBEsol": 535.36}, "shifts": [{"from": "the substrate's own line", "eV": {"r²SCAN": 0.07, "HSE06": 0.09, "PBEsol": 0.01}, "initial-state_part_in_r²SCAN_eV": 0.17, "final-state_part_in_r²SCAN_eV": -0.1}], "in_r²SCAN": {"bader_charge_without_and_with_the_hole_e": [-1.35, -0.83], "correction_for_the_hole's_images_already_included_eV": 2.56}}, {"line": "O 1s", "atom": "O8", "which_is": "surface O bonded to 2 Hf", "atoms_like_it_with_itself": 1, "bond_lengths_ang": {"Hf": [2.0, 2.01]}, "hydrogen_bonds": ["accepted from N, 1.76 Å from the H"], "height_over_the_clean_face's_outermost_heavy_atom_ang": -0.7, "binding_energy_eV": {"r²SCAN": 534.34, "HSE06": 534.31, "PBEsol": 534.52}, "shifts": [{"from": "the substrate's own line", "eV": {"r²SCAN": -0.87, "HSE06": -0.89, "PBEsol": -0.83}, "initial-state_part_in_r²SCAN_eV": -0.86, "final-state_part_in_r²SCAN_eV": -0.01}], "in_r²SCAN": {"bader_charge_without_and_with_the_hole_e": [-1.25, -0.76], "correction_for_the_hole's_images_already_included_eV": 2.52}}, {"line": "O 1s", "atom": "O9", "which_is": "surface O bonded to H and Hf, and to Sn of the species", "atoms_like_it_with_itself": 1, "bond_lengths_ang": {"H": [0.96], "Hf": [2.18], "species Sn": [2.1]}, "height_over_the_clean_face's_outermost_heavy_atom_ang": 0.1, "binding_energy_eV": {"r²SCAN": 537.36, "HSE06": 537.36, "PBEsol": 537.29}, "shifts": [{"from": "the substrate's own line", "eV": {"r²SCAN": 2.15, "HSE06": 2.17, "PBEsol": 1.94}, "initial-state_part_in_r²SCAN_eV": 1.29, "final-state_part_in_r²SCAN_eV": 0.86}], "in_r²SCAN": {"bader_charge_without_and_with_the_hole_e": [-1.29, -0.82], "correction_for_the_hole's_images_already_included_eV": 2.66}}], "agreement_of_the_functionals": {"shifts_whose_sign_they_agree_on": 7, "shifts_whose_sign_they_disagree_on": 0, "other_shifts_within_0.1_eV_of_zero_in_one_or_more": 2, "their_mean_span": "0.12 eV, or 19% of the shifts' mean size"}, "clean_face's_top_atoms'_binding_energies_in_r²SCAN_eV": ["O bonded to H and Hf, 0.0 Å deep: 535.96", "Hf bonded to 7 O, 1.9 Å deep: 21.28", "Hf bonded to 7 O, 2.2 Å deep: 21.59", "O bonded to H and 2 Hf, 0.6 Å deep: 536.22", "O bonded to 3 Hf, 1.3 Å deep: 534.75", "O bonded to 3 Hf, 1.2 Å deep: 535.15", "Hf bonded to 6 O, 1.9 Å deep: 21.52", "O bonded to 4 Hf, 2.8 Å deep: 535.51", "O bonded to 3 Hf, 2.0 Å deep: 534.75", "O bonded to 3 Hf, 1.7 Å deep: 535.11", "O bonded to 3 Hf, 3.2 Å deep: 535.19"], "structure": {"about": "In Å, with z along the outward normal. The atoms with lines are numbered, and the rest of the species and the slab's nearest atoms follow.", "cell_ang": [[11.87, 0.0, 0.0], [-4.945, 11.033, 0.0], [0.0, 0.0, 26.0]], "atoms": ["Sn1 0.00 0.00 0.00", "N2 1.12 1.93 -0.20", "C3 0.95 -3.03 0.37", "N4 -2.03 -1.37 0.36", "N5 -0.18 0.31 2.04", "Hf6 0.97 -2.03 -2.85", "O7 0.40 0.01 -2.19", "O8 -3.15 -2.57 -1.80", "O9 -1.49 1.07 -1.02", "H -2.18 -2.01 -0.45", "C -1.96 -2.18 1.60", "C -3.29 -0.62 0.42", "H -2.74 -2.95 1.58", "H -2.12 -1.53 2.45", "H -0.99 -2.66 1.71", "H -3.50 -0.16 -0.54", "H -3.24 0.15 1.20", "H -4.12 -1.30 0.67", "C 2.29 1.95 0.71", "C 0.28 3.03 0.33", "H 2.99 1.16 0.49", "H 1.95 1.84 1.75", "H 2.82 2.90 0.62", "H 0.82 3.97 0.23", "H -0.65 3.14 -0.21", "H 0.08 2.87 1.40", "N 1.23 -1.76 -0.32", "C 2.60 -1.36 0.06", "H 1.71 -3.76 0.03", "H 1.05 -2.95 1.46", "H -0.03 -3.41 0.10", "H 3.28 -2.18 -0.16", "H 2.68 -1.15 1.14", "H 2.91 -0.49 -0.50", "C -1.22 1.12 2.63", "C 0.56 -0.41 3.04", "H -1.77 1.69 1.88", "H -0.80 1.86 3.34", "H -1.95 0.52 3.21", "H 1.33 -1.04 2.59", "H -0.09 -1.07 3.65", "H 1.06 0.27 3.74", "H -2.19 1.59 -0.63", "Hf -2.11 -3.47 -3.26", "Hf -4.72 -1.75 -2.74", "O 1.01 -2.25 -4.91", "O 2.08 -3.81 -2.94", "O -0.30 -3.59 -2.24", "O 3.00 -1.44 -2.82", "O 3.90 -4.00 -1.12", "O 3.31 1.21 -1.78", "H 3.83 1.95 -1.36", "Hf -1.54 0.50 -3.12", "O -1.07 -1.49 -3.67", "O -3.46 -0.04 -2.84", "Hf 1.49 2.04 -2.57", "O 0.39 3.90 -2.29", "O 4.50 3.58 -1.08", "H 4.77 -4.10 -0.71", "O -3.78 -2.52 -4.29", "H 3.05 -5.47 -1.36", "O -2.67 2.33 -3.05", "O -0.26 2.02 -3.86", "O -3.29 -5.12 -2.91", "O -5.73 -3.63 -2.45", "O 2.50 -6.22 -1.72"]}, "run_times": ["the ground state of a slab in VASP, in PBEsol and then r²SCAN and then HSE06, with its answer to a field (163 atoms): 3,998 s on 16 vCPUs (Intel Xeon).", "a core hole of a slab in VASP, in PBEsol and then r²SCAN and then HSE06, 9 runs (163 atoms): 1,896 to 4,427 s each on 16 vCPUs (AMD EPYC, Intel Xeon)."]}